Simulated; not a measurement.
{"formula": "La2FeZnC", "space_group": "P4/mmm", "property": "altermagnetism and spin splitting", "method": {"name": "r²SCAN", "program": "dft", "known_error": "Its classing of a given order agreed with a second analysis for all 137 antiferromagnets in our tests, so it is as sure as the calculated order and structure."}, "notes": ["In the calculated order, spins are opposed in all of the Fe–Fe pairs at 3.75 Å and in none at 5.36 Å. The real crystal's pattern can be another.", "The remaining notes are on the crystal's structure and ground state.", "r²SCAN puts the magnetic metals Cr, Fe and Co too low in energy beside many of their compounds, so one that has been made can seem unstable, most of all where that element is among its competing phases.", "r²SCAN can give a metal moments that are too large, or that the real one lacks, and can choose the wrong order."], "values": {"is_altermagnet": false, "largest_spin_moment_within_a_sphere_μB": 2.04}, "structure": {"cell": {"a": 5.364, "c": 3.753}, "sites": [["La", "2e", 0, 0.5, 0.5], ["Fe", "1a", 0, 0, 0], ["Zn", "1c", 0.5, 0.5, 0], ["C", "1b", 0, 0, 0.5]], "relaxed_in": "r²SCAN", "starting_structure": "a calculated one from the Alexandria database"}, "ground_state": {"method": "r²SCAN", "program": "dft", "energy_above_hull_meV_per_atom": 41, "magnetic_order": "antiferromagnetic"}, "notes_on_the_results": {"notes": ["It isn't an altermagnet, since a translation takes one spin's atoms to the other's, which makes the two spins' bands the same at every k-point. None of the orders that were searched is one."]}}